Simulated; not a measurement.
{"formula": "Hf3Co2Ga4", "space_group": "P-6", "property": "electric field gradients and quadrupole couplings", "method": {"name": "r²SCAN", "program": "dft", "known_error": "In our tests on 74 crystals, none a known magnet or with a U, 83 quadrupole couplings lay typically 10% from the measured ones, but small ones can be far off, and in four salts with nearly degenerate d orbitals Fe's Mössbauer splittings were mostly 1.6 to 3 times too large."}, "notes": ["The gradients are for atoms at rest. Vzz is the tensor's principal value of largest size. A coupling is the size of eQVzz/h, for the isotope's tabulated quadrupole moment Q (Stone, IAEA, INDC(NDS)-0833, 2021). A site's number counts its element's sites in the structure's order.", "Spin–orbit coupling is left out, which can move the gradients at and beside Hf. In our tests it moved some heavy elements' by next to nothing, and Bi's in Bi₂Se₃ by over half.", "The gradients are those of the magnetic state, whose order, uneven filling of the orbitals or slight distortion can give a site a gradient or an asymmetry that the structure's symmetry forbids. Where it makes a site's atoms differ, the largest is given. An NQR line leaves out the hyperfine field of that order, which would split it."], "caution": "Some of these results are doubtful; see the notes after them.", "structure": {"cell": {"a": 6.531, "c": 3.825}, "sites": [["Hf", "3j", 0.0158, 0.4165, 0], ["Co", "1a", 0, 0, 0], ["Co", "1d", "1/3", "2/3", 0.5], ["Ga", "1f", "2/3", "1/3", 0.5], ["Ga", "3k", 0.0128, 0.7631, 0.5]], "relaxed_in": "r²SCAN", "starting_structure": "a guess, made by putting other elements into another crystal's structure, and relaxing or resizing it with learned potentials"}, "values": {"sites": {"Hf": {"Vzz_1e21_V_per_m2": -12.2, "asymmetry": 0.45, "isotope": "177Hf", "quadrupole_coupling_size_MHz": 993, "highest_NQR_line_MHz": 208}, "Co1": {"Vzz_1e21_V_per_m2": -1.54, "asymmetry": 0.0, "isotope": "59Co", "quadrupole_coupling_size_MHz": 15.6, "highest_NQR_line_MHz": 3.35}, "Co2": {"Vzz_1e21_V_per_m2": 2.41, "asymmetry": 0.0, "isotope": "59Co", "quadrupole_coupling_size_MHz": 24.4, "highest_NQR_line_MHz": 5.24}, "Ga1": {"Vzz_1e21_V_per_m2": -6.17, "asymmetry": 0.0, "Vzz_axis": "along c", "isotope": "69Ga", "quadrupole_coupling_size_MHz": 25.5, "highest_NQR_line_MHz": 12.8}, "Ga2": {"Vzz_1e21_V_per_m2": 6.09, "asymmetry": 0.52, "Vzz_axis": "at right angles to c (towards a neighbouring Ga)", "isotope": "69Ga", "quadrupole_coupling_size_MHz": 25.2, "highest_NQR_line_MHz": 13.1}}}, "ground_state": {"method": "r²SCAN", "program": "dft", "energy_above_hull_meV_per_atom": 0, "magnetic_order": "antiferromagnetic"}, "notes_on_the_results": {"notes": ["By Löwdin's projections, Ga1's p orbital along the axis of Vzz holds 0.96 electrons, and the two across it 0.79 each on average; Ga2's p orbital along the axis of Vzz holds 0.73 electrons, and the two across it 0.89 each on average. These counts move charge from anions to cations, so they compare only between sites with like neighbours, and to about 0.03 electron. In our tests an imbalance of under 0.2 electron followed the gradient poorly.", "At Hf, Co1 and Co2, a coarser mesh of k-points may change the gradient by up to a quarter, or by 0.04 × 10²¹ V/m² where it is small.", "The remaining notes are on the crystal's structure and ground state.", "Only some starts reach its moments, and DFT often gives such a metal moments that the real one lacks, so this one's may not be real."]}, "run_times": {"this_property": ["r²SCAN single point with electric field gradients, 2 runs (18 atoms, spin-polarised): 94 s (448 k-points) and 2.3 min (900 k-points) on 16 vCPUs (AMD EPYC).", "r²SCAN single point (18 atoms, 448 k-points, spin-polarised): 1.9 min on 16 vCPUs (AMD EPYC).", "Together these used 93 vCPU-minutes."]}}